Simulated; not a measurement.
{"formula": "Cu3AsO4", "space_group": "I-42m", "property": "pair of antisites", "of": {"defect": "As and Cu on each other's sites", "charge": 0}, "method": {"name": "r²SCAN supercell, relaxed in a fixed cell", "program": "dft", "known_error": "It wasn't checked against measurement; in our tests larger cells changed it by up to 0.52 eV, and may change it by more where the two atoms aren't neighbours or leave their sites."}, "notes": ["An element's sites are numbered in the order in which the structure lists them.", "The remaining notes are on the crystal's structure and ground state.", "r²SCAN binds monovalent Cu in oxides too weakly against divalent Cu and the metal, by about 0.1 eV for each Cu atom in our test against measurement. So it makes Cu₂O unstable against CuO and Cu, though the real one is stable.", "r²SCAN puts Cu's and Ag's filled d levels too high, so such a compound's gap is typically 0.8 to 1.5 eV too narrow, and can close."], "values": {"energy_to_exchange_two_nearby_atoms_eV": null}, "structure": {"cell": {"a": 4.576, "c": 9.147}, "sites": [["Cu", "2a", 0, 0, 0], ["Cu", "4d", 0, 0.5, 0.25], ["As", "2b", 0, 0, 0.5], ["O", "8i", 0.2169, 0.2169, 0.3911]], "relaxed_in": "r²SCAN", "starting_structure": "a calculated one from the Open Quantum Materials Database"}, "ground_state": {"method": "r²SCAN", "program": "dft", "energy_above_hull_meV_per_atom": 157, "magnetic_order": "none"}, "notes_on_the_results": {"notes": ["Its energy isn't settled. Of the 29 atoms over 5.0 Å away, it moves 4 by more than the 0.5 Å that is allowed. The largest such move is Cu's 0.61 Å, so the supercell may be too small for it, or the crystal unstable. The crystal itself has a lower form, into which the defect lets it relax. With both atoms back on their own sites, the supercell of 80 atoms relaxes to 32 meV per atom under the crystal, or 2.55 eV in all. There Cu has moved furthest, by 0.81 Å, and to within 0.1 Å the space group is P1. It seems to shift the Fermi level of so small a supercell, which can make its energy far too high. In a supercell of 80 atoms that repeats every 10.2 Å, the calculation gave 0.68 eV for the exchange of As–Cu1 (3.24 Å). The swap is set against the supercell relaxed without it, which lies 2.55 eV under the undistorted crystal. The cell's net moment changed by 1.95 μB. A lone swap's energy in this crystal may be very different, so nothing here counts as a value. A learned potential (PET-OMat) finds the crystal itself ready to distort, as DFT does, so DFT started from the undistorted crystal. Other minima weren't looked for, and one may be lower."]}, "run_times": {"this_property": ["The learned potential PET-OMat, relaxations of a supercell with an antisite pair (80 atoms, 2 defect positions): 2.9 min on 16 vCPUs (AMD EPYC).", "r²SCAN relaxation in a fixed cell (80 atoms, 18 k-points, 19 steps): 14 s on one H100 GPU.", "r²SCAN relaxation in a fixed cell, 4 runs (80 atoms, 18 k-points): from 3.9 min (spin-polarised, 6 steps) to 9.8 min (spin-polarised, 7 steps) on 16 vCPUs, summing to 24 min.", "r²SCAN single point, 7 runs: from 27 s (8 atoms, 180 k-points) to 11 min (80 atoms, 18 k-points, spin-polarised) on 4 vCPUs, summing to 48 min.", "r²SCAN single point, 3 runs (80 atoms): from 2.5 min (18 k-points, spin-polarised) to 17 min (150 k-points, spin-polarised) on 16 vCPUs (AMD EPYC), summing to 26 min.", "Together these used 17 vCPU-hours and 14 s of an H100.", "Its runs, timed or not, include those on the perfect crystal."]}}